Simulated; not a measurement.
{"formula": "ZnScRhO4", "space_group": "Imma", "property": "surface energy and band edges", "of": {"face": "(0 0 1)", "terminations": ["half a plane of Zn, with Sc2O4 at 0.98 Å beneath it as cut", "half a plane of Zn, with Rh2O4 at 1.12 Å beneath it as cut"]}, "method": {"name": "r²SCAN on a slab", "program": "dft"}, "notes": ["The cut leaves half of one plane on each side, and a face that ends in a whole plane can have very different values.", "The slab's two sides differ, so its energy and stress are their means, and any pair of numbers is in the order of the terminations.", "The slab is bare and stoichiometric. A learned potential (PET-OMat) chose its cut.", "The remaining notes are on the crystal's structure and ground state.", "The gap of an oxide of Zn, Cd, In or tetravalent Sn in r²SCAN is often half the real one."], "caution": "Some of these results are doubtful; see the notes after them.", "structure": {"cell": {"a": 6.128, "b": 6.156, "c": 8.406}, "sites": [["Zn", "4e", 0, 0.25, 0.6168], ["Sc", "4a", 0, 0, 0], ["Rh", "4c", 0.25, 0.25, 0.25], ["O", "8h", 0, 0.0238, 0.2514], ["O", "8i", 0.2301, 0.25, 0.0042]], "relaxed_in": "r²SCAN", "starting_structure": "a calculated one from the Alexandria database", "slab": {"atoms": 140, "thickness_A": 21.0, "surface_cell": {"a": 8.69, "b": 8.69, "gamma": 89.7}}}, "values": {"mean_surface_energy_J_per_m2": null, "ionisation_energy_eV": null, "electron_affinity_eV": null}, "ground_state": {"method": "r²SCAN", "program": "dft", "energy_above_hull_meV_per_atom": 5, "magnetic_order": "none"}, "notes_on_the_results": {"notes": ["As cut, the slab has an electric field inside, from a polar cut or from charge that passes between its sides, and it wasn't relaxed. Another termination of this face needn't have one. Such a field tilts a slab's levels, and makes its energy depend on its thickness. So its figures are unreliable, and none is given as a value.", "The cut breaks 5.3 Rh–O (2.07 Å), 5.3 Sc–O (2.12 Å) and 5.3 Zn–O (1.94 to 2.02 Å) bonds per nm², for the two new faces together."], "on_the_method": {"known_error": "None applies, since it gives no value."}}, "run_times": {"this_property": ["The learned potential PET-OMat, first guess at the structure, which DFT may not use (14 atoms): 13 s on 4 vCPUs (AMD EPYC).", "The learned potential PET-OMat, screening and relaxations of candidate slabs, 3 runs (at most 128 atoms): from 2.0 min (1 face) to 9.3 min (12 faces) on 16 vCPUs (Intel Xeon), summing to 14 min.", "r²SCAN single point, 19 runs: from 22 s (28 atoms, 105 k-points) to 17 min (140 atoms, 49 k-points, cell with vacuum) on 16 vCPUs (Intel Xeon), summing to 48 min.", "r²SCAN single point, 5 runs: from 15 s (14 atoms, 96 k-points) to 46 s (42 atoms, 9 k-points, cell with vacuum) on 4 vCPUs (Intel Xeon), summing to 2.3 min.", "r²SCAN relaxation in a fixed cell, 6 runs (cell with vacuum): from 29 s (42 atoms, 9 k-points, 7 steps) to 3.2 min (140 atoms, 12 k-points, 5 steps) on 16 vCPUs (Intel Xeon), summing to 10 min.", "r²SCAN single point with band energies, 3 runs (cell with vacuum): from 2.6 min (70 atoms, 25 k-points, bands at 20 k-points) to 5.9 min (140 atoms, 16 k-points, bands at 16 k-points) on 16 vCPUs (Intel Xeon), summing to 12 min.", "r²SCAN single point with band energies, 2 runs (14 atoms, bands at 1 k-point): 8 s (48 k-points) and 13 s (108 k-points) on 4 vCPUs (Intel Xeon).", "HSE06 single point with band energies (14 atoms, 108 k-points, bands at 1 k-point): 16 s on 16 vCPUs (Intel Xeon).", "HSE06 single point, 3 runs (cell with vacuum): from 2.3 min (42 atoms, 9 k-points) to 7.2 min (84 atoms, 6 k-points) on 16 vCPUs (Intel Xeon), summing to 13 min.", "Together these used 26 vCPU-hours.", "These runs were for 6 cuts of its faces together."]}}